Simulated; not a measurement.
{"formula": "C8H10K2N2Zn", "space_group": "C2/c", "property": "surface energy and band edges", "of": {"face": "(1 0 0)", "termination": "half a plane of K, with H at 0.51 Å beneath it as cut"}, "method": {"name": "r²SCAN+rVV10 on a slab, with HSE06 for the band edges that are marked so", "program": "dft", "known_error": "In our tests on ten faces, ionisation energies were on average 0.4 eV off in HSE06 and 0.8 in r²SCAN, and up to 1.1 and 1.7 too low (MgO), and seven faces' affinities 0.3 and 0.4 eV off on average, and up to 0.9 and 1.2; the surface energy is untested."}, "notes": ["The band edges are the crystal's own, and leave out the face's states in the gap.", "The cut leaves half of one plane on each side, and a face that ends in a whole plane can have very different values.", "The cut breaks 9.1 K–C (2.92 to 3.25 Å) and 2.3 K–N (2.95 Å) bonds per nm², for the two new faces together.", "The slab is bare and stoichiometric. A learned potential (PET-OMat) chose its cut and starting positions, from which r²SCAN+rVV10 relaxed it, with its middle held. A reconstruction may have been missed.", "The remaining notes are on the crystal's structure and ground state.", "The gap in r²SCAN+rVV10 is typically 20 to 30% too narrow, by our tests."], "caution": "Some of these results are doubtful; see the notes after them.", "structure": {"cell": {"a": 14.693, "b": 12.473, "c": 7.048, "beta": 111.52}, "sites": [["K", "4c", 0.25, 0.25, 0], ["K", "4e", 0, 0.1121, 0.25], ["Zn", "4e", 0, 0.8196, 0.25], ["C", "8f", 0.0752, 0.2656, 0.6118], ["C", "8f", 0.0994, 0.0889, 0.96], ["C", "8f", 0.1259, 0.3039, 0.5241], ["C", "8f", 0.1607, 0.0329, 0.0853], ["N", "8f", 0.119, 0.4199, 0.0441], ["H", "8f", 0.059, 0.3873, 0.0616], ["H", "8f", 0.1028, 0.4174, 0.8907], ["H", "8f", 0.1189, 0.499, 0.0789], ["H", "8f", 0.1692, 0.3364, 0.4446], ["H", "8f", 0.2126, 0.0172, 0.6964]], "relaxed_in": "r²SCAN+rVV10", "starting_structure": "a measured one from the Crystallography Open Database", "slab": {"atoms": 138, "thickness_A": 20.5, "surface_cell": {"a": 7.05, "b": 12.47, "gamma": 90.0}}}, "values": {"surface_energy_J_per_m2": 0.23, "ionisation_energy_eV": 5.79, "electron_affinity_eV": 0.68, "ionisation_energy_hse06_eV": 6.35, "electron_affinity_hse06_eV": 0.26, "filled_surface_states_above_valence_top_eV": 0.32, "tensile_surface_stress_averaged_over_directions_N_per_m": -0.1, "outer_atoms_move_out_from_slab_middle_A": {"K": -1.42}}, "ground_state": {"method": "r²SCAN+rVV10", "program": "dft", "energy_above_hull_meV_per_atom": 384, "magnetic_order": "none"}, "notes_on_the_results": {"notes": ["Relaxing moves H atoms by up to 3.1 Å, so the values are of a face that has rearranged, and may no longer end as it was cut.", "The remaining notes are on the crystal's structure and ground state.", "Its volume ends 7% smaller than in the measured structure from which it began."]}, "run_times": {"this_property": ["The learned potential PET-OMat, first guess at the structure, which DFT may not use (46 atoms): 11 s on 4 vCPUs (Intel Xeon).", "The learned potential PET-OMat, screening and relaxations of candidate slabs, 5 runs: from 4.5 min (at most 128 atoms, 1 face) to 17 min (at most 200 atoms, 6 faces) on 16 vCPUs (AMD EPYC), summing to 50 min.", "r²SCAN+rVV10 relaxation in a fixed cell, 6 runs (cell with vacuum): from 33 s (92 atoms, 6 k-points, 6 steps) to 3.1 min (92 atoms, 6 k-points, 27 steps) on 16 vCPUs (AMD EPYC), summing to 8.8 min.", "r²SCAN+rVV10 single point, 18 runs: from 9 s (46 atoms, 24 k-points) to 7.1 min (138 atoms, 48 k-points, cell with vacuum) on 16 vCPUs (AMD EPYC), summing to 23 min.", "r²SCAN+rVV10 single point with band energies, 5 runs: from 6 s (46 atoms, 12 k-points, bands at 1 k-point) to 91 s (138 atoms, 6 k-points, bands at 14 k-points, cell with vacuum) on 16 vCPUs (AMD EPYC), summing to 4.3 min.", "HSE06 single point with band energies (46 atoms, 12 k-points, bands at 2 k-points): 22 s on 16 vCPUs (AMD EPYC).", "HSE06 single point, 3 runs (92 atoms, cell with vacuum): from 50 s (2 k-points) to 1.9 min (4 k-points) on 16 vCPUs (AMD EPYC), summing to 3.6 min.", "Together these used 24 vCPU-hours.", "These runs were for 5 cuts of its faces together."]}}